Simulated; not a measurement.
{"what": "Modifying a surface, as before an etch: added O, on bare Pd(100)", "coverage": "24 O atoms in the cell, which is 19.8 per nm², or 3/2 for each (1×1) cell of the unreconstructed face", "series": "The coverage changes, through 1, 4, 8, 12, 16, 24 and 32 in the cell.", "method": "Plane-wave PAW DFT in our DFT code, with a smooth cutoff centred on 570 eV, a Γ-centred 3×3 mesh, a dipole correction, and Gaussian smearing of 0.2 eV, extrapolated to zero. Slabs and gases were relaxed in r²SCAN+rVV10. RPBE and rev-vdW-DF2 are single points on the r²SCAN+rVV10 structures and lattice, and of those only rev-vdW-DF2 has dispersion. The cell keeps the untreated lattice, so a modified layer can be strained. Energies have no zero-point, thermal or spin–orbit terms, and none is a barrier. Each slab's energy had a search for lower electronic states, spin-polarised ones included. Each gas is the lowest of a few shapes, in each functional's own lowest spin, which needn't be the measured ground state.", "starting_surface": "Pd₈₀, over 121.1 Å². The slab was cut from the bulk crystal, with 5 atomic layers. The lowest 2 are held at the bulk's places.", "search": "Basin hopping with short anneals, on the learned potentials PET-MAD-XS and PET-MAD-S (1.6), which have no spin, tried 25,131 structures, with the added atoms on the surface, in its bonds and beneath it. From the lowest, 200 more were tried on another learned potential. The lowest structures on like materials were also tried here, first on a learned potential. The surface's own atoms could move, but none was added or lost. A structure didn't count if a molecule had come off, if two like added atoms had bonded, if one lay among the held atoms, or if it stood over 6 Å above the starting top. DFT calculated 19 of them and relaxed 1, with PET-MAD-S choosing the optimiser's steps. The lowest in this cell needn't be the real surface's form, nor one that it can reach.", "known_errors": "This kind's check against measurements passed for structures, and missed for energies and levels. In r²SCAN+rVV10, 25 bond lengths of adatoms on metals, Si and Ge were off by a mean 1.3% (0.03 Å), and the commonest site was right in all 30 layers, though for I on Ni(100) the lowest structure was a rebuilt one, and not the measured overlayer. It overbound H, O, Cl and I on metals by a mean 12% of the bond to the free atom (0.41 eV in 14 cases, against a mark of 8%), and by 28% in the four with a halogen. On those 14, rev-vdW-DF2 erred by 12% and RPBE by 5%. They take the lowest calculated coverage, which can be below the measured one. In r²SCAN+rVV10, eight changes of a work function, ionisation energy or electron affinity were off by a mean 38% (0.51 eV, against a mark of 25%), and 11 of 12 measured signs were right. The largest error was 87% (2.6 eV), for O on diamond, where the search found a rebuilt layer that the real surface needn't have. Against nine measured enthalpies of reactions among main-group gases, the bare electronic energies were off by a mean 2% (0.16 eV) in r²SCAN+rVV10, 8% in RPBE, 5% in rev-vdW-DF2 and 2% in HSE06. Against four of tungsten's fluorides, which also lack spin–orbit coupling, r²SCAN+rVV10 overbound by a mean 7% (0.9 eV). Removal energies haven't been checked against measurements, and aren't etch rates. They can jump by several eV between coverages, with how well the hole heals. Of about 1,600 whose remaining atoms another calculation also reached, a fifth were over 10% lower with the rest in its lowest known form. RPBE's removal energies can be far below the others'. In one test each on Si, TiN and HfO₂, relaxing the slabs in RPBE at its own volume raised them by 1, 5 and 19% (up to 0.65 eV), which closed under a fifth of that difference. A second search, twice as hard and from another seed, ended over 0.05 eV a cell above or below the first in 3 of 78 plain overlayers, and in 33 of 76 rebuilt layers. Those 33 differed by a median 3% of the mean reaction energy (0.04 eV), and four by over 10%. On the same structures and one k-point, VASP differed from our DFT code by a mean 0.7% in both 173 reaction energies (0.01 eV) and 100 removal energies (0.03 eV). Lower structures can still have been missed. A rebuilt layer's shift of levels depends on the structure that its search ended in, which all the methods share. In 76 such layers a second search moved it by a mean 22% (0.24 eV) in r²SCAN+rVV10, and by up to 2 eV, with a change of sign. It moved 78 plain overlayers' shifts by a mean 4%, and seven of those by 0.05 to 0.5 eV.", "doubts": ["Some of these results are doubtful; see the notes after them."], "lowest_structure_in_r²SCAN+rVV10": "Back bonds broken in the cell: 56. Added atoms that lie beneath a neighbour: 12. Atoms other than H, N, O, S and halogens that lie over 1.2 Å from the starting places that they best match: 8 Pd (up to 1.8 Å). With so many moved, another matching of the atoms could give far fewer broken and new bonds. New bonds among the surface's own atoms: 12 Pd–Pd.", "reaction_energies_eV (negative is downhill)": [{"reaction": "1/2 O₂(g) → O(surface)", "mean_from_the_starting_surface": {"r²SCAN+rVV10": -1.09, "RPBE": -0.47, "rev-vdW-DF2": -0.98}, "methods_on_its_sign": "they agree", "mean_from_16_to_24_in_the_cell": {"r²SCAN+rVV10": -0.92, "RPBE": -0.41, "rev-vdW-DF2": -0.87}}, {"reaction": "O(g) → O(surface)", "mean_from_the_starting_surface": {"r²SCAN+rVV10": -3.92, "RPBE": -3.36, "rev-vdW-DF2": -4.06}, "methods_on_its_sign": "they agree"}, {"reaction": "H₂O(g) → O(surface) + H₂(g)", "mean_from_the_starting_surface": {"r²SCAN+rVV10": 1.39, "RPBE": 1.89, "rev-vdW-DF2": 1.44}, "methods_on_its_sign": "they agree"}], "taking_off_an_atom": {"about": "The energy to take one atom of the surface into the gas, alone or with ligands from within 5 Å. PET-MAD-S ranked up to 12 unlike atoms that have enough within that reach, mostly with only their own and the nearest others, and DFT relaxed what the easiest of those left behind. That had no further search, so each value is an upper bound on its reaction's energy in this cell. A lone atom was taken from a modified site. Bonds and moves are net changes, since a like atom can drop into the hole. Only these products were tried.", "from_this_surface": [{"leaves_as": "Pd(g)", "its_unpaired_electrons_in_r²SCAN+rVV10": 0, "energy_eV": {"r²SCAN+rVV10": 5.92, "RPBE": 3.57, "rev-vdW-DF2": 4.94}, "methods_on_the_sign": "they agree", "bonds_cut": {"Pd–Pd": 4, "Pd–O": 4}, "atoms_tried": 3, "largest_move_of_the_rest_Å": 0.19, "doubts": ["Some of these results are doubtful; see the notes after them."], "notes_on_the_results": {"doubts": ["It's magnetic in r²SCAN+rVV10 (22.7 μB over all atoms) but hardly or not at all in RPBE, so that may be r²SCAN's known excess of magnetism.", "In r²SCAN+rVV10 the program warned of: unconfirmed state.", "In RPBE the program warned of: unconfirmed state.", "In rev-vdW-DF2 the program warned of: unconfirmed state."]}}, {"leaves_as": "PdO(g)", "its_unpaired_electrons_in_r²SCAN+rVV10": 2, "energy_eV": {"r²SCAN+rVV10": 6.64, "RPBE": 3.9, "rev-vdW-DF2": 5.6}, "methods_on_the_sign": "they agree", "bonds_cut": {"Pd–Pd": 4, "Pd–O": 5}, "its_ligands": "It had 1 of its 1 ligand already.", "atoms_tried": 3, "largest_move_of_the_rest_Å": 0.28, "doubts": ["Some of these results are doubtful; see the notes after them."], "notes_on_the_results": {"doubts": ["It's magnetic in r²SCAN+rVV10 (21.8 μB over all atoms) but hardly or not at all in RPBE, so that may be r²SCAN's known excess of magnetism.", "In r²SCAN+rVV10 the program warned of: unconfirmed state.", "In RPBE the program warned of: unconfirmed state.", "In rev-vdW-DF2 the program warned of: unconfirmed state."]}}], "from_the_starting_surface": [{"leaves_as": "Pd(g)", "its_unpaired_electrons_in_r²SCAN+rVV10": 0, "energy_eV": {"r²SCAN+rVV10": 5.07, "RPBE": 3.61, "rev-vdW-DF2": 4.66}, "methods_on_the_sign": "they agree", "bonds_cut": {"Pd–Pd": 8}, "atoms_tried": 1, "largest_move_of_the_rest_Å": 0.07, "doubts": ["Some of these results are doubtful; see the notes after them."], "notes_on_the_results": {"doubts": ["It's magnetic in r²SCAN+rVV10 (28.3 μB over all atoms) but hardly or not at all in RPBE, so that may be r²SCAN's known excess of magnetism.", "In r²SCAN+rVV10 the program warned of: unconfirmed state.", "In RPBE the program warned of: unconfirmed state.", "In rev-vdW-DF2 the program warned of: unconfirmed state."]}}]}, "the_modified_layer": {"about": "All in r²SCAN+rVV10, as means over each group. For the surface's own atoms, two numbers are the values before and after the modification. Bonds are judged by distance. A back bond joins two of the starting surface's atoms, other than H and terminal groups, and counts as broken once it's 25% longer or another atom has gone into it. ICOHP (more negative for a stronger covalent bond, and not a bond energy) and the bond order ICOBI come from our DFT code's own, still provisional projection, and compare only between bonds of the same elements. Bader's charges are left out where their basins are in doubt. Löwdin's depend on the projection, and show only trends.", "added_atoms": [{"atoms": "12 O, bonded to 3 Pd", "height_over_those_Å": 1.02, "Bader_charge_e": -0.75, "Löwdin_charge_e": -0.64, "O–Pd": {"length_Å": 1.989, "range_Å": [1.96, 2.05], "ICOHP_eV": -3.16, "ICOBI": 0.47}}, {"atoms": "8 O, bonded to 4 Pd, with at least one of those over 0.6 Å above it", "height_over_those_Å": -0.25, "Bader_charge_e": -0.9, "Löwdin_charge_e": -0.75, "O–Pd": {"length_Å": 2.018, "ICOHP_eV": -2.64, "ICOBI": 0.33}}, {"atoms": "4 O, bonded to 5 Pd, with at least one of those over 0.6 Å above it", "height_over_those_Å": 0.0, "Bader_charge_e": -0.91, "Löwdin_charge_e": -0.78, "O–Pd": {"length_Å": 2.15, "range_Å": [2.08, 2.25], "ICOHP_eV": -1.91, "ICOBI": 0.26}}], "lowest_and_highest_added_atom_over_the_starting_top_Å": [-0.1, 2.15], "mean_distance_to_the_nearest_like_added_atom_Å": {"O": 2.64}, "the_surface's_atoms": [{"atoms": "16 Pd, bonded to 1 O of the added atoms", "rise_Å": 0.02, "Bader_charge_e": [0.03, 0.18], "change_of_Löwdin_charge_e": 0.12, "size_of_the_Hirshfeld_moment_μB": [0.39, 0.31], "back_bonds_an_atom": {"before": 12.0, "kept": 8.5, "broken": 3.5}, "kept_back_bonds": {"to": "Pd", "length_Å": [2.749, 2.781], "ICOHP_eV": [-0.87, -0.87], "ICOBI": [0.141, 0.15]}}, {"atoms": "12 Pd, bonded to 4 O of the added atoms", "rise_Å": 1.07, "Bader_charge_e": [-0.03, 0.92], "change_of_Löwdin_charge_e": 0.78, "size_of_the_Hirshfeld_moment_μB": [0.28, 0.01], "back_bonds_an_atom": {"before": 8.0, "kept": 4.7, "broken": 3.3, "new": {"Pd": 1.3}}, "kept_back_bonds": {"to": "Pd", "length_Å": [2.749, 2.942], "ICOHP_eV": [-1.03, -0.28], "ICOBI": [0.188, 0.053]}}, {"atoms": "4 Pd, bonded to 6 O of the added atoms", "rise_Å": 1.13, "Bader_charge_e": [-0.03, 1.41], "change_of_Löwdin_charge_e": 1.25, "size_of_the_Hirshfeld_moment_μB": [0.28, 0.01], "back_bonds_an_atom": {"before": 8.0, "kept": 4.0, "broken": 4.0, "new": {"Pd": 2.0}}, "kept_back_bonds": {"to": "Pd", "length_Å": [2.751, 2.914], "ICOHP_eV": [-1.06, -0.09], "ICOBI": [0.193, 0.022]}}], "broken_back_bonds_in_the_cell": 56, "the_cell's_net_and_summed_absolute_moments_μB": {"before": [28.15, 28.3], "after": [22.93, 23.0]}}, "levels_eV": {"work_function_before_and_after": {"r²SCAN+rVV10": [5.14, 6.93], "RPBE": [4.9, 6.48], "rev-vdW-DF2": [5.39, 6.9]}, "its_change": {"r²SCAN+rVV10": 1.8, "RPBE": 1.58, "rev-vdW-DF2": 1.52}}, "other_structures": {"others_that_r²SCAN+rVV10_relaxed_to_within_0.01_to_0.2_eV_a_cell": 0}, "structure": {"about": "Relaxed in r²SCAN+rVV10, in Cartesian Å, and without its 32 deepest atoms.", "cell": [[11.004, 0.0, 0.0], [0.0, 11.004, 0.0], [0.0, 0.0, 27.0]], "added": ["O 2.03 6.87 11.90", "O 7.54 4.12 11.90", "O 7.54 9.62 11.90", "O 2.03 1.37 11.90", "O 10.35 2.74 11.84", "O 10.35 8.24 11.84", "O 4.85 2.76 11.84", "O 4.85 8.26 11.84", "O 10.35 5.51 11.84", "O 4.85 5.49 11.84", "O 4.85 10.99 11.84", "O 10.35 0.01 11.84", "O 2.80 5.49 9.83", "O 8.30 2.74 9.83", "O 8.30 8.24 9.83", "O 2.80 10.99 9.83", "O 2.80 8.26 9.83", "O 2.80 2.76 9.83", "O 8.30 0.01 9.83", "O 8.30 5.51 9.83", "O 11.00 4.12 9.66", "O 5.50 6.87 9.66", "O 11.00 9.62 9.66", "O 5.50 1.37 9.66"], "others": ["Pd 9.32 9.62 10.88", "Pd 9.32 4.12 10.88", "Pd 3.82 6.87 10.88", "Pd 3.82 1.37 10.88", "Pd 1.05 8.25 10.83", "Pd 1.05 2.75 10.83", "Pd 6.55 2.74 10.83", "Pd 6.55 5.50 10.83", "Pd 6.55 8.25 10.83", "Pd 1.05 5.49 10.83", "Pd 6.55 0.00 10.83", "Pd 1.05 11.00 10.83", "Pd 9.39 6.87 10.82", "Pd 9.39 1.37 10.82", "Pd 3.89 4.12 10.82", "Pd 3.89 9.62 10.82", "Pd 5.50 8.28 7.90", "Pd 5.50 2.78 7.90", "Pd 11.00 0.03 7.90", "Pd 11.00 5.53 7.90", "Pd 5.50 5.48 7.90", "Pd 5.49 10.98 7.90", "Pd 11.00 8.23 7.90", "Pd 11.00 2.72 7.90", "Pd 8.24 8.25 7.79", "Pd 8.24 0.00 7.79", "Pd 8.24 5.51 7.79", "Pd 2.73 5.50 7.79", "Pd 8.24 2.75 7.79", "Pd 2.73 11.00 7.79", "Pd 2.74 2.76 7.79", "Pd 2.74 8.26 7.79", "Pd 6.86 4.13 5.88", "Pd 6.86 9.63 5.88", "Pd 1.35 6.88 5.88", "Pd 1.35 1.38 5.88", "Pd 4.14 9.63 5.88", "Pd 9.65 6.88 5.88", "Pd 9.65 1.38 5.88", "Pd 4.14 4.13 5.88", "Pd 4.13 6.88 5.87", "Pd 4.13 1.38 5.87", "Pd 9.63 9.63 5.87", "Pd 9.63 4.13 5.87", "Pd 6.88 6.88 5.87", "Pd 6.88 1.38 5.87", "Pd 1.37 9.63 5.87", "Pd 1.37 4.13 5.87"]}, "notes_on_the_results": {"doubts": ["It's magnetic in r²SCAN+rVV10 (23.0 μB over all atoms) but hardly or not at all in RPBE, so that may be r²SCAN's known excess of magnetism.", "In r²SCAN+rVV10 the program warned of: unconfirmed state.", "In RPBE the program warned of: unconfirmed state.", "In rev-vdW-DF2 the program warned of: unconfirmed state.", "Of the starting surface: It's magnetic in r²SCAN+rVV10 (28.3 μB over all atoms) but hardly or not at all in RPBE, so that may be r²SCAN's known excess of magnetism.", "Of the starting surface: In r²SCAN+rVV10 the program warned of: unconfirmed state.", "Of the starting surface: In RPBE the program warned of: unconfirmed state.", "Of the starting surface: In rev-vdW-DF2 the program warned of: unconfirmed state."]}, "run_times": ["r²SCAN+rVV10 relaxation of the starting surface in our DFT code, with other functionals' single points (80 atoms): 10,379 s on 16 vCPUs (Intel Xeon).", "r²SCAN+rVV10 relaxations of a gas in our DFT code, with other functionals' single points, 6 runs (1 to 3 atoms): 29 to 807 s each on 8 vCPUs (AMD EPYC).", "relaxations with the treatment undone, on the learned potential PET-MAD-S (1.6): 25 s on 32 vCPUs (Intel Xeon 6975P-C).", "r²SCAN+rVV10 relaxations of the surfaces that products leave behind, in our DFT code, with other functionals' single points, 2 runs (79 to 102 atoms): 2,116 to 13,110 s each on 32 vCPUs (AMD EPYC, Intel Xeon 6975P-C).", "basin hopping on the learned potentials PET-MAD-XS and PET-MAD-S (1.6), 2 runs (104 atoms): 2,087 to 2,520 s each on 16 vCPUs (AMD EPYC).", "random changes to structures, with no calculation: 10 s on 4 vCPUs (AMD EPYC).", "relaxations with a learned potential, and not DFT, 2 runs (104 atoms): 1 to 24 s each on one shared H100.", "r²SCAN+rVV10 relaxations of a coverage's candidates in our DFT code, with other functionals' single points (104 atoms): 8,747 s on 32 vCPUs (AMD EPYC 9755)."]}